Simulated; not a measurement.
{"film": "amorphous In–Ga–Zn oxide (In:Ga:Zn = 2:3:1)", "defect": "an oxygen vacancy", "method": "Plane-wave PAW DFT in VASP 6.6.1, with the potentials In_d, Ga_d_GW, Zn, O and H, at 450 eV, in a periodic amorphous cell of about 72 metal atoms, made self-consistent at the one k-point (¼, ¼, ¼). Each run begins with a rough one in PBEsol, which in a charged cell gives a BRMIX warning, as it starts from neutral atoms. Every run is a single point at a structure that r²SCAN relaxed in our DFT code, in a cell that a learned potential had quenched. A defect's structure is a minimum from a search about one site. It needn't be the lowest there, nor its charge the stable one. The cell has one defect for about 100 O, and a uniform background cancels any charge. Its O are matched to the perfect film's by the least movement, which also names any vacant site, and a distance from the defect is from the nearest of that site and its H. r²SCAN and LAK are meta-GGAs, and HSE06 is a screened hybrid. A quadrupole coupling, as NMR sees it, is C_Q = eQV_zz/h, where V_zz is the largest principal value in size of the electric field gradient at the nucleus, with the atoms at rest and no spin. η is that tensor's asymmetry, from 0 to 1, and near 1 the sign of C_Q means little. Q is 2.85783 for ²H, −25.58 for ¹⁷O, 772 for ¹¹⁵In, 107 for ⁷¹Ga and 122 for ⁶⁷Zn, in mb (Pyykkö, Mol. Phys. 116, 1328, 2018), the last good to 8%. The cores are frozen, so their polarisation is left out. The atoms described are any H, any hydroxyl's O, the nearest metal to any H on metal and, where electrons are trapped, the nearby metal or pair of metals whose spheres gain most s electrons in r²SCAN. Beside an H, those must also match the metals that hold the electrons in our DFT code. If that leaves no O or no metal, the most changed one is added, which is that within 4 Å whose 1s level the defect moves most, up or down. In, Ga and Zn count as bonded to O within 2.65, 2.35 and 2.5 Å, and to H within 2.45, 2.2 and 2.25, and H to O within 1.3.", "film's_making": "The film is modelled by 8 cubic, periodic and stoichiometric cells of 174 atoms, with no surface and no hydrogen of their own. A learned potential cooled each from a melt, at 10 K/ps from 1,900 to 700 K, at no pressure. r²SCAN relaxed the cells to zero pressure, though a cube keeps a shear stress of about 1 GPa, and aged them: it put a vacancy (neutral, and +2) or a proton at each O, or a hydride beside each metal atom, relaxed, undid that and relaxed again, and kept any form that was over 0.04 eV lower with no O–O or metal–metal bond. A wider search can still find lower ones. A sputtered or ALD film isn't made so, and its structure may differ.", "known_errors": "Against PySCF's r²SCAN with all electrons in 11 small molecules, the gradients at In, Ga and Zn were on average 10 to 12% too small with the usual potentials, and 2 to 4% with semicore ones, which free the next s and p shells. With either they were about 4% too small at O, and 3% too large at H. In four cells of amorphous InGaZnO₄, semicore potentials raised In's by 10%, Ga's by 9% and Zn's by 4%. No value here is corrected for that. In five defects' cells with the usual potentials, a cutoff of 600 eV or four k-points moved an element's in r²SCAN by under 1% on average. No larger cell was tried, and no second code has repeated a film.", "lab_check": "Against seven measured couplings of Zn, Ga and O in crystalline oxides and hydroxides, r²SCAN's median miss was 20%, which misses our bar of 15%, LAK's 20% and HSE06's 18%. r²SCAN's were 20 to 26% too small at three Ga, 43% at the one Zn, and up to 17% too large at three O. With semicore potentials, which we tried afterwards, its median miss was 18%. We found none at In or H, or in a film.", "series": "Quadrupole couplings: oxygen vacancies in amorphous In–Ga–Zn oxide (In:Ga:Zn = 2:3:1)", "cell": {"name": "cell 2, site 117", "atoms_with_no_defect": "In24 Ga36 Zn12 O102", "side_Å": 12.98, "film's_density_g/cm³": 5.81}, "charge": "0", "metals_about_the_vacant_site_in_the_perfect_film": "InGa2", "atoms_within_4_Å_of_the_defect_or_described_below,_by_their_numbers_in_this_cell,_xyz_in_Å": "the vacant site: 0.00 0.00 0.00; Ga 45: -0.69 -0.36 1.22; Ga 29: 0.09 -1.44 -0.87; In 7: -1.21 1.22 -1.53; O 123: -1.31 -0.81 -2.05; O 85: -2.51 0.51 0.12; O 129: 0.55 -0.02 2.54; O 79: -0.17 2.74 -0.66; O 102: 1.79 0.85 -2.03; O 114: 1.59 -1.95 -1.79; O 107: -1.62 -1.78 2.00; O 96: -0.48 -3.14 -0.31; O 135: 2.96 -1.11 0.90; Ga 41: 2.16 -1.00 2.60; Zn 60: -3.27 -0.76 -1.30; Ga 55: 3.08 -2.07 -0.67; In 20: 1.65 2.91 -1.78; O 104: -2.00 0.92 3.24; O 106: -0.49 1.45 -3.63", "about_this_form": ["The perfect film here is a lower form of the cell, to which the search for this defect led."], "nuclei": [{"nucleus": "¹⁷O of atom 104", "is": "the most changed O within 4 Å", "neighbours_(and_how_many_O_each_metal_has)": "Ga at 1.90 Å (5 O), In at 2.16 Å (5 O), In at 2.17 Å (6 O)", "from_the_defect_Å": 3.92, "in_the_perfect_film": "Ga at 1.97 Å (5 O), Ga at 2.02 Å (5 O), In at 2.29 Å (6 O), In at 2.31 Å (6 O)", "moved_from_there_Å": 0.17, "in_the_perfect_film_in_r²SCAN": {"C_Q_MHz": -2.86, "η": 0.8}, "C_Q_MHz": {"r²SCAN": -2.99, "LAK": -2.84, "HSE06": 3.16}, "η": {"r²SCAN": 0.99, "LAK": 0.94, "HSE06": 0.99}}, {"nucleus": "⁷¹Ga of atom 45", "is": "a metal with a share of the trapped electrons", "neighbours": "O at 1.84, 1.87 and 2.29 Å; nearest metal Ga at 2.48 Å", "from_the_defect_Å": 1.45, "in_the_perfect_film": "O at 1.85, 1.88, 1.88, 2.02 and 2.22 Å; nearest metal In at 3.02 Å", "moved_from_there_Å": 0.54, "s_electrons_gained_in_r²SCAN": 0.14, "in_the_perfect_film_in_r²SCAN": {"C_Q_MHz": 18.0, "η": 0.76}, "C_Q_MHz": {"r²SCAN": 40.1, "LAK": 40.8, "HSE06": 41.4}, "η": {"r²SCAN": 0.41, "LAK": 0.45, "HSE06": 0.43}}, {"nucleus": "⁷¹Ga of atom 29", "is": "a metal with a share of the trapped electrons", "neighbours": "O at 1.83, 1.88 and 1.94 Å; nearest metal Ga at 2.48 Å", "from_the_defect_Å": 1.69, "in_the_perfect_film": "O at 1.81, 1.83, 1.84 and 1.90 Å; nearest metal In at 2.97 Å", "moved_from_there_Å": 0.22, "s_electrons_gained_in_r²SCAN": 0.08, "in_the_perfect_film_in_r²SCAN": {"C_Q_MHz": 19.0, "η": 0.82}, "C_Q_MHz": {"r²SCAN": -20.8, "LAK": -21.8, "HSE06": -21.9}, "η": {"r²SCAN": 0.52, "LAK": 0.48, "HSE06": 0.49}}], "other_atoms_within_4_Å": {"columns": "the atom (and its neighbours), its distance from the defect in Å, C_Q in MHz in the perfect film in r²SCAN, the same here in r²SCAN, LAK and HSE06, and η here in r²SCAN", "rows": ["In 7 (5 O, was 6 O) 2.30 225 -202 -201 -213 0.33", "O 123 (InGaZn2) 2.56 3.33 3.28 3.13 3.35 0.21", "O 85 (InGa2Zn) 2.56 2.94 2.83 2.70 2.87 0.87", "O 129 (InGa2) 2.60 5.58 5.67 5.26 5.87 0.52", "O 79 (In2Ga) 2.82 5.01 4.76 4.39 4.99 0.66", "O 102 (InGaZn) 2.84 4.18 2.98 2.82 3.10 0.74", "O 114 (Ga2Zn) 3.09 6.58 6.46 6.12 6.65 0.24", "O 107 (In2GaZn) 3.13 2.66 2.73 2.57 2.89 0.24", "O 96 (InGa2) 3.19 6.23 6.06 5.71 6.22 0.21", "O 135 (Ga2Zn) 3.29 -5.20 -4.89 -4.61 -5.09 0.98", "Ga 41 (5 O) 3.53 21.6 15.2 15.3 15.7 0.34", "Zn 60 (4 O) 3.60 14.6 19.0 19.4 19.3 0.22", "Ga 55 (4 O) 3.77 9.0 -8.8 -8.8 -9.0 0.65", "In 20 (5 O) 3.79 -125 -95 -93 -102 0.59", "O 106 (In2GaZn) 3.94 2.56 -2.27 -2.21 -2.36 0.96"]}, "run_times": ["r²SCAN ground state, with core levels and field gradients, in VASP, 2 runs (173 to 174 atoms): 535 to 603 s each on 16 vCPUs (AMD EPYC, Intel Xeon).", "LAK ground state, with core levels and field gradients, in VASP (173 atoms): 674 s on 16 vCPUs (AMD EPYC).", "HSE06 ground state, with core levels and field gradients, in VASP (173 atoms): 3,745 s on 16 vCPUs (AMD EPYC)."]}